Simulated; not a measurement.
{"formula": "Hf2Ti2N3", "space_group": "C2/m", "property": "optical response and colour of a metal", "method": {"name": "r²SCAN", "program": "dft", "known_error": "In our tests on 21 metals, its reflectance near 633 nm missed the measured one by 4 percentage points in the median, but by 19 to 28 in copper, TiN and AuAl₂, and in an earlier test by 38 in VN."}, "notes": ["The spectrum is that of independent particles, without local fields or spin–orbit coupling. The free electrons' damping isn't calculated, but taken as 0.1 eV. The transitions between bands are smeared by 0.1 eV, and their lifetimes, which would smooth peaks and dips, are left out.", "A reflectance is a flat surface's at normal incidence, and the colour is that of its mirror reflection in daylight. They and ε are means over polarisations. The film is free-standing and has that mean ε, and the sunlight is AM1.5G. The sphere is far smaller than the wavelength, and a value for a range is a mean over photon energy. The dip is the lowest clear local minimum from 390 to 750 nm, and its place is only rough.", "The lowest plasmon is taken as the first energy at which ε₁ rises through zero with an ε₂ under 2, or under 5 if that zero is sharp. The strongest peak of energy loss can lie far higher. Over 8 eV ε₁ often grazes zero, so the plasmon can be many eV wide, and another zero could have counted. Its energy hasn't been tested against measurement."], "structure": {"cell": {"a": 10.553, "b": 3.137, "c": 5.27, "beta": 105.55}, "sites": [["Hf", "4i", 0.3841, 0, 0.1541], ["Ti", "4i", 0.1428, 0, 0.3559], ["N", "2a", 0, 0, 0], ["N", "4i", 0.2477, 0, 0.7531]], "relaxed_in": "r²SCAN", "starting_structure": "a calculated one from the Open Quantum Materials Database"}, "values": {"unscreened_plasma_energy_of_free_electrons_eV": 3.76, "least_unscreened_plasma_energy_over_polarisations_eV": 3.26, "polarisation_of_plasmon_and_onset": "in the direction in which the crystal conducts best", "lowest_plasmon_eV": 16.24, "interband_onset_eV": null, "reflectance_percent": {"450 nm": 55, "550 nm": 50, "633 nm": 46, "650 nm": 47}, "permittivity_at_633_nm": {"ε1": 3.7, "ε2": 16}, "dip_in_reflectance": {"wavelength_nm": 630, "reflectance_percent": 46}, "interband_ε2": {"0.5 eV": 68, "0.75 eV": 39, "1 eV": 32, "1.25 eV": 21, "1.5 eV": 19, "2 eV": 16, "3 eV": 13, "5 eV": 4.8}, "colour_CIELAB": {"L*": 76, "a*": -1, "b*": -5, "C*": 5}, "sunlight_absorbed_by_an_opaque_piece_percent": 44, "daylight_through_a_10_nm_film_percent": 24, "width_of_hyperbolic_range_eV": 0.0, "absorption_of_a_small_sphere_in_water_um2_per_um3": {"400 to 700 nm": 15, "700 to 1350 nm": 6.4}, "mean_interband_ε2_from_800_to_2500_nm": 33}, "ground_state": {"method": "r²SCAN", "program": "dft", "energy_above_hull_meV_per_atom": 0, "magnetic_order": "none"}, "notes_on_the_results": {"notes": ["The free electrons' plasma energy is 3.76 eV (4.2 along b, 3.8 at 34° from a and 3.3 at 19° from c). The plasmon is given for light polarised in the direction in which the crystal conducts best. That polarisation's ε₁ first rises through zero at 1.29 eV, but with an ε₂ of 17 that is too damped to count as a plasmon. The lowest zero that is sharp, or has little loss, is the plasmon at 16.24 eV.", "Up to 8 eV, the mean ε₂ of the transitions between bands has local peaks of 69 at 0.5 eV and 19 at 2.4 eV. For light polarised in the direction in which the crystal conducts best, the ε₂ of the transitions between bands is already over 1 at 0.3 eV, the lowest energy that is looked at, so no onset is given. A clear window, in which it stays under 1 just above the plasmon, is looked for only where the plasmon lies under 5 eV.", "At 633 nm, depending on the polarisation, the reflectance runs from 43 to 49%, a contrast of 6 points.", "Between 0.5 and 5 eV, a small sphere of it in water absorbs with its most prominent peak at 4.31 eV, where its cross-section for each volume is 62 μm² per μm³ and ε is −1.4 + 5.0i for the polarisation that absorbs most. The sphere's plasmon needs ε₁ near −3.5 and a small ε₂.", "From 0.75 eV to 1.84 eV, ε₁ is negative for one polarisation and positive for another, and that is the widest of several such stretches. But to count as hyperbolic it has to be larger in size than ε₂ in both, and no such range is 0.05 eV wide. Within that stretch it comes nearest at 1.55 eV, where ε is −4.5 + 17i at 45° from c and 4.6 + 17i along b."]}, "run_times": {"this_property": ["r²SCAN single point with independent-particle optics (7 atoms, 768 k-points, 48 empty bands): 16 min on 16 vCPUs (AMD EPYC)."]}}